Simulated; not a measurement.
{"step": "BHF2* → BHF* + F*", "face": "W(110)", "about": "Part of a network of reactions for the thermal atomic layer deposition of W on itself. The slab was cut from the crystal at rev-vdW-DF2's lattice (a = 3.172 Å), and is 6.7 Å thick, with its lowest 50% of atoms held. In rev-vdW-DF2's tests of this slab with Cl, CO and an adatom, a finer k-mesh than the energies' moved an energy of adsorption by up to 0.04 eV (2.1%), a wider cell (where the site was the same) by 0.010 eV (0.5%), and more held layers by 0.02 eV (0.8%), where the percentages are of those energies' mean size.", "method": "Plane-wave PAW DFT in our DFT code. rev-vdW-DF2 made the structures and vibrations, from starts that learned potentials proposed, and r²SCAN+rVV10, optB88-vdW and RPBE are single points on those structures. optB88-vdW is close kin to rev-vdW-DF2, so their agreement shows little, and RPBE has no dispersion, so it binds large fragments too weakly. A star marks what is adsorbed. Each fragment is alone in its cell on a clean face, where a film that grows is crowded and rough. Energies are electronic, with no zero-point energy unless they say so. The slab is W64, with its lowest 32 atoms held, in a cell of 1.14 nm² by 22.5 Å, with a dipole correction. Its k-mesh is 3×3 for structures and 3×3 for energies, which are extrapolated from a Gaussian smearing of 0.2 eV. Each energy had a search for lower electronic states. rev-vdW-DF2's also tested for a magnet, and the other methods have spin only where it found one. Wavenumbers are with the slab held still, so by the reduced mass the stretch of a bond to one of its atoms is too low, by up to about half where that atom is much the lighter. Reactants and products are each at their lowest found, and apart, from runs that aren't among those timed here. Free molecules and solids were relaxed in rev-vdW-DF2 too, in cells and meshes of their own, and each method has one cutoff for them and the slab. Atoms count as bonded within 1.22 times the sum of their covalent radii plus 0.1 Å, and hollows of different stacking aren't told apart.", "search": "The learned potential PET-MAD began 18 scans and 40 guesses with the bonds half made, and refined the lowest, which it also tried at 24 other places. Another learned potential climbed from 32 copies of the lowest tops. DFT tried 3 of the lowest paths, and a lower one may exist. Moves between sites and conformers are taken to be faster than the step. One calculator jumped between all these structures, which is the likely cause of any warning on its trajectory's energy.", "known_errors": ["Against 15 barriers of small molecules on Ru, Rh, Ir and NiAl, derived from measurements (three are those of functionals that match molecular beams, one of them RPBE), the mean absolute error was 0.41 eV (46% of the mean size) in rev-vdW-DF2, 0.50 (55%) in r²SCAN+rVV10, 0.35 (39%) in optB88-vdW and 0.16 (18%) in RPBE. On average rev-vdW-DF2 put the 7 from the gas 0.56 eV (77%) too low, the 5 splittings on the surface 0.29 eV (31%) too low and the 3 recombinations 0.28 eV (22%) too high. In rev-vdW-DF2, 29 differences between them of over 0.2 eV (0.87 on average) were 58% off, and 86% had the right sign. So rev-vdW-DF2 missed our pass mark (0.2 eV and 25%, with differences under 50% off and 85% right in sign). RPBE met it. Trends between faces are barely tested. No measured case had a halogen, a precursor or a large ligand, or was on Mo or a silicide.", "A random 162 steps were searched again on PET-MAD alone, about three times as hard and from another seed. In rev-vdW-DF2 its top was over 0.1 eV lower (about 14% of a typical barrier) in 24, and that much higher in 11. Only 10 of the lower ones were converged saddles that lead to the products, and those were at most 0.5 eV lower.", "As a test of the program alone, VASP made r²SCAN+rVV10 single points on the same structures for 1099 steps of smaller fragments without spin. Its barriers differed from our DFT code's by a mean 0.004 eV (0.6% of their mean size), and by at most 0.03."], "outcome": "The top is a saddle that was converged on DFT's forces, with a negative curvature along its mode. DFT relaxations from its two sides gave the structures before and after it. Those could stop at 0.05 eV/Å, so either may be a shelf and no true minimum.", "top_above_the_reactants_eV": {"rev-vdW-DF2": 0.29, "r²SCAN+rVV10": 0.36, "optB88-vdW": 0.28, "RPBE": 0.22, "range": "0.14 eV, 49% of their mean size (0.08 eV without RPBE)"}, "top_above_the_free_molecule_eV": {"rev-vdW-DF2": -0.93, "r²SCAN+rVV10": -1.2, "optB88-vdW": -0.87, "RPBE": -0.37, "range": "0.83 eV, 99% of their mean size (0.33 eV without RPBE)", "signs": "agree"}, "reaction_energy_eV": {"rev-vdW-DF2": -0.29, "r²SCAN+rVV10": -0.31, "optB88-vdW": -0.27, "RPBE": -0.35, "range": "0.08 eV, 26% of their mean size (0.04 eV without RPBE)", "signs": "agree"}, "rates": {"about": "By transition-state theory, at kT/h over the highest in free energy of the top and the two sides, with no tunnelling, diffusion or count of equivalent paths. Where two fragments meet, a constant is per site, and is to be multiplied by both coverages. The adsorbate's atoms vibrate harmonically on a rigid slab, with imaginary modes and those under 50 cm⁻¹ raised to that, which understates the entropy of what is loosely bound.", "°C": [200, 300, 400], "forward": {"rev-vdW-DF2_zero_point_change_to_the_top_eV": -0.04, "rev-vdW-DF2_prefactor_over_the_top_at_300_°C_per_s": "8.1e+12", "log10_rate_constant_per_s": {"rev-vdW-DF2": [10.1, 10.7, 11.0], "r²SCAN+rVV10": [9.4, 10.0, 10.5], "optB88-vdW": [10.3, 10.8, 11.2], "RPBE": [10.9, 11.3, 11.6], "range": [1.5, 1.3, 1.1], "range_without_RPBE": [0.9, 0.8, 0.7]}}, "backward": {"rev-vdW-DF2_zero_point_change_to_the_top_eV": 0.01, "rev-vdW-DF2_prefactor_over_the_top_at_300_°C_per_s": "1.8e+12", "log10_rate_constant_per_s": {"rev-vdW-DF2": [6.0, 7.0, 7.8], "r²SCAN+rVV10": [5.0, 6.2, 7.1], "optB88-vdW": [6.3, 7.3, 8.1], "RPBE": [6.1, 7.1, 7.9], "range": [1.3, 1.1, 1.0], "range_without_RPBE": [1.3, 1.1, 1.0]}}, "from_the_gas": {"about": "Of an ideal gas that is trapped at every collision, and then either leaves or takes this step, on 15 sites a nm².", "collisions_per_site_and_s_at_10_Pa": [11000.0, 10000.0, 9600.0], "log10_chance_per_collision": {"rev-vdW-DF2": [0.0, 0.0, 0.0], "r²SCAN+rVV10": [0.0, 0.0, 0.0], "optB88-vdW": [0.0, 0.0, 0.0], "RPBE": [-0.3, -0.6, -1.0], "range": [0.3, 0.6, 1.0], "range_without_RPBE": [0.0, 0.0, 0.0]}}}, "in_rev-vdW-DF2": {"apart": {"BHF2*": "F to 1 W (×2); B to 3 W; H to 1 W", "BHF*": "B to 4 W; H to 1 W", "F*": "F to 2 W"}, "along_the_path": {"before": {"eV_against_the_top_on_the_structures_mesh": -0.27, "parting_F1–B2_Å": 1.46, "bonded": "F to 1 W; B to 3 W; H to 1 W"}, "top": {"eV_against_the_top_on_the_structures_mesh": 0.0, "parting_F1–B2_Å": 1.97, "bonded": "F to 1 W; B to 3 W; H to 1 W"}, "after": {"eV_against_the_top_on_the_structures_mesh": -0.31, "parting_F1–B2_Å": 3.48, "bonded": "F to 1 W; B to 3 W; H to 1 W"}}, "at_the_top": {"bonds_to_the_slab_Å": {"F1–W(s)": [2.02], "B2–W(s)": [2.29, 2.37, 2.76], "H3–W(s)": [1.88]}, "own_bonds_Å": {"B2–H3": 1.34, "B2–F4": 1.33}, "bader_charge_e": -0.97, "bader_charges_e": {"F1": -0.69, "B2": 1.04, "H3": -0.49, "F4": -0.83}, "work_function_eV": {"clean": 5.02, "with_it": 5.26}, "d_band_centre_of_the_bonded_atoms_when_clean_eV": 0.0, "largest_move_of_a_slab_atom_Å": 0.14, "wavenumbers_cm-1": "280i 89 118 145 224 315 397 489 631 1225 1488 1648", "structure_Å": "F1 0.00 0.00 2.11; B2 0.06 1.96 1.86; H3 1.40 2.02 1.90; F4 -0.47 2.25 3.05; W(s) -0.44 -0.14 0.14; W(s) -1.33 2.47 0.01; W(s) 1.40 2.45 0.07"}}, "notes": ["No barrier was sought between the gas and its adsorbed state."], "run_times": ["a search for a fragment's poses with the learned potential PET-MAD (68 atoms): 316 s on 16 vCPUs (AMD EPYC).", "a search for a step's saddles with the learned potential PET-MAD (68 atoms): 421 s on 16 vCPUs (Intel Xeon).", "rev-vdW-DF2 search for a saddle and its ends in our DFT code, with the learned potential PET-MAD choosing the steps (68 atoms): 2,470 s on 16 vCPUs (Intel Xeon).", "rev-vdW-DF2 relaxation of a slab in our DFT code (64 atoms): 78 s on 16 vCPUs (Intel Xeon).", "rev-vdW-DF2 single point on a slab in our DFT code, with a search for lower electronic states, 3 runs (64 to 68 atoms): 35 to 1,003 s each on 16 vCPUs (AMD EPYC, Intel Xeon).", "r²SCAN+rVV10 single point on a slab in our DFT code, with a search for lower electronic states, 2 runs (64 to 68 atoms): 196 to 403 s each on 16 vCPUs (Intel Xeon).", "optB88-vdW single point on a slab in our DFT code, with a search for lower electronic states, 2 runs (64 to 68 atoms): 42 to 75 s each on 16 vCPUs (AMD EPYC).", "RPBE single point on a slab in our DFT code, with a search for lower electronic states, 2 runs (64 to 68 atoms): 36 to 57 s each on 16 vCPUs (AMD EPYC).", "searches for saddles and their ends with a learned potential, and not DFT (68 atoms): 13 s on one shared H100.", "rev-vdW-DF2 force constants of an adsorbate by finite differences in our DFT code (68 atoms): 1,716 s on 16 vCPUs (Intel Xeon)."]}